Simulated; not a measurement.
{"formula": "CsLiPbS2", "space_group": "C2/m", "property": "Bader charges", "method": {"name": "r²SCAN+rVV10, with Bader's analysis of the density", "program": "our DFT code", "known_error": "In our tests on over 100 crystals, our DFT code's and VASP's mean charges of an element differed by 0.01 e in the median, and by about 0.3 e at most, in perchlorates, where our DFT code's match a calculation with all the electrons."}, "notes": ["Sites are numbered by element in the order of the structure's list, and are given only where an element's atoms differ by 0.05 e or more.", "A Bader charge is not an oxidation state: in a salt it's usually smaller, and in an alloy it also counts how the atoms share the space.", "Our own script averages the atoms' charges, and gives any maximum of the density on a bond between two like atoms of a non-metal or metalloid to those atoms.", "The values leave out spin–orbit coupling.", "The remaining notes are on the crystal's structure and ground state.", "The gap in r²SCAN+rVV10 is typically 20 to 30% too narrow, by our tests.", "With spin–orbit coupling a gap in r²SCAN+rVV10 is usually too narrow, so it needn't be nearer the real one than the gap without."], "structure": {"cell": {"a": 15.007, "b": 4.267, "c": 9.479, "beta": 90.41}, "sites": [["Cs", "4i", 0.1624, 0, 0.1804], ["Li", "4i", 0.1964, 0, 0.5644], ["Pb", "4i", 0.444, 0, 0.2867], ["S", "4i", 0.1534, 0, 0.815], ["S", "4i", 0.3594, 0, 0.5265]], "relaxed_in": "r²SCAN+rVV10", "starting_structure": "a calculated one from the Alexandria database"}, "values": {"mean_charges_e": {"Cs": 0.79, "Li": 0.88, "Pb": 0.87, "S": -1.27}, "charges_of_unlike_sites_e": {"S1": -1.2, "S2": -1.33}, "mean_basin_volumes_Å3": {"Cs": 38.8, "Li": 3.5, "Pb": 32.6, "S": 36.3}}, "ground_state": {"method": "r²SCAN+rVV10", "program": "our DFT code", "energy_above_hull_meV_per_atom": 9, "magnetic_order": "none"}, "notes_on_the_results": {"notes": ["The basins leave out 3% of the cell, where the density is under 0.001 electrons per bohr³."]}, "run_times": {"this_property": ["Our DFT code, r²SCAN+rVV10 single point with Bader charges (10 atoms, 144 k-points): 10 s on 16 vCPUs (AMD EPYC)."]}}